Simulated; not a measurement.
{"formula": "HfSiO4", "space_group": "I4_1/amd", "property": "point defect", "of": {"defect": "Zr on Si's site"}, "method": {"name": "HSE06 supercell at one k-point, with the atoms relaxed from where r²SCAN left them after a search in PBEsol, and corrected for its size, with r²SCAN's changes of energy in a larger supercell of 252 atoms", "program": "VASP 6.6.1, with our DFT code for the band gap and the permittivities, and pydefect 0.10.1 for the correction", "known_error": "Twelve levels of V to Ni in five semiconductors, none an oxide or halide, lay 0.2 eV too near the valence band on average and up to 0.75; those tests had no larger supercell, no relaxation in the hybrid and no 4d or 5d guest. This method failed a later check on impurities of many sorts, though it would have passed without the cases in Ge. It missed 11 of 52 measured levels, and we allowed at most a fifth. With each missed one put at a band edge, it was off by 17% of the gap on average, and a guess of mid-gap by 24%. That leaves out 54 more, which it hadn't settled or hadn't been run for. Of the 33 in hosts other than Ge it missed 2, and was off by 9%, against that guess's 24%."}, "notes": ["Each charge's spin was chosen at a k-point that splits degenerate levels, and in PBEsol unless another came close there, so a higher one may be the true one. An electron that might trap itself beside it wasn't sought. Only the nearest neighbours are listed, so longer bonds may be left out.", "The remaining notes are on the crystal's structure and ground state.", "The gap in r²SCAN is typically 20 to 30% too narrow, by our tests."], "caution": "Some of these results are doubtful; see the notes after them.", "values": {"host_band_gap_eV": 7.23, "stable_charges": null, "transition_levels": [{"charges": "+3/0", "above_valence_band_eV": null, "below_conduction_band_eV": null}, {"charges": "0/-2", "above_valence_band_eV": 6.55, "below_conduction_band_eV": 0.68}, {"charges": "-2/-3", "above_valence_band_eV": 7.04, "below_conduction_band_eV": 0.19}]}, "structure": {"origin_choice": 2, "cell": {"a": 6.582, "c": 5.971}, "sites": [["Hf", "4a", 0, 0.75, 0.125], ["Si", "4b", 0, 0.25, 0.375], ["O", "16h", 0, 0.0654, 0.1949]], "relaxed_in": "r²SCAN", "starting_structure": "a measured one from the Crystallography Open Database"}, "ground_state": {"method": "r²SCAN", "program": "our DFT code", "energy_above_hull_meV_per_atom": 0, "magnetic_order": "none"}, "notes_on_the_results": {"notes": ["Charges from +4 to −4 were calculated, in a supercell of 96 atoms whose images lie 11.1 Å apart. There, at one mean-value k-point, away from Γ, VASP relaxed 35 defect structures with PBEsol, and then, with r²SCAN, the best at each charge that the defect held. A relaxation stops, often at its first step in the second functional, once it is predicted to gain under 4 meV more in the first or 8 meV in the second, and that gain is counted. One that runs out of steps may have up to 50 meV left. The size correction (after Kumagai and Oba) uses a static permittivity of 11.6.", "VASP then relaxed the perfect cell and nine of the defect's structures in HSE06, on the same lattice. The perfect cell's atoms moved by up to 0.01 Å, which gained 0.01 eV, and the defect's structures were given the same moves beforehand. The valence-band top is the perfect cell's highest level, moved by r²SCAN's step from its k-point to the true top. The gap of 7.23 eV is HSE06's by our DFT code on r²SCAN's structure, less the 0.01 eV by which relaxing narrowed it at the cell's k-point. These values leave out spin–orbit coupling, which hardly changes the ground state's gap.", "The study in r²SCAN has these doubts. The closed shell at a charge of +2 came out unstable beside a stable open one, from whose structure it wasn't started. So a lower form or spin of it may have been missed, and its energy and levels aren't settled. The hybrid started only from its structures, so a level beside a charge of +2 isn't settled here either.", "With r²SCAN, VASP also relaxed the states that are stable or nearly so in a larger supercell, of 252 atoms whose images lie 14.5 Å apart, and corrected them likewise. That changed their energies by −0.04 eV at +3, −0.11 eV at +2, −0.05 eV at 0, −0.04 eV at −1, −0.06 eV at −2, −0.06 eV at −3 and +0.10 eV at −4. HSE06 wasn't run in that cell, and its energies at those charges are given the same changes. A still larger cell might move a level by up to as much again, either way.", "As the Fermi level rises through the gap, the defect's charge seems to go from +3 to 0, then −2, then −3. (+3/0) isn't settled, and came out 0.70 eV above the valence-band top and 6.53 eV below the conduction-band bottom. It takes more than one electron at once (negative U), and there the charge +2 lies 0.46 eV higher and +1 lies 0.85 eV higher. (0/−2) lies 6.55 eV above the valence-band top and 0.68 eV below the conduction-band bottom. It takes more than one electron at once (negative U), and there the charge −1 lies 0.11 eV higher. (−2/−3) lies 7.04 eV above the valence-band top and 0.19 eV below the conduction-band bottom.", "Counting from the valence-band top, the study from r²SCAN's energies, in HSE06's gap of 7.24 eV on r²SCAN's structure, has (+3/0) at 0.66 eV; (0/−2) at 6.49 eV; (−2/−3) at 6.93 eV; (−3/−4) at 7.21 eV. Not all of that study's levels are settled.", "At a charge of 0, it has 4 O at 1.89 Å, where Si had 4 O at 1.62 Å. At a charge of −2, it has 4 O at 1.92 to 2.04 Å, where Si had 4 O at 1.62 Å, and lies 0.4 Å off the site. At a charge of −3, with one unpaired electron and 67% of the atoms' spin on one Zr, it has 4 O at 1.97 to 2.13 Å, where Si had 4 O at 1.62 Å, and lies 0.5 Å off the site, and 2 O atoms have moved 0.7 Å away from the defect's site. At a charge of +3, with one unpaired electron and 91% of the atoms' spin on two O, it has 5 O at 1.91 to 2.20 Å, where Si had 4 O at 1.62 Å (of which 2 O are now 2.35 Å away), and lies 1.4 Å off the site, and one O atom has moved 1.2 Å off its site, and two O have formed a bond of 1.32 Å.", "The defect's own relaxation in HSE06 gained 0.24 eV at +4, 0.06 eV at +3, 0.03 eV at +2, 0.01 eV at +1, 0.00 eV at 0, 0.01 eV at −1, 0.01 eV at −2, 0.02 eV at −3 and 0.02 eV at −4.", "The following capture's numbers are only for information, and aren't settled, since one of its two states isn't counted as stable. At a charge of +3 the defect can capture an electron from the conduction-band bottom, which frees 6.07 eV. The atoms then move, by 3.7 amu^½ Å in mass-weighted distance, and give 1.56 eV to phonons, so the emission peaks at 4.51 eV. Of that relaxation, 0.36 eV is the correction for the cell's size, mostly for the ions' polarisation beyond it. The motion and its forces are only those within the cell. By the forces that set off that motion, the phonons' mean energy is 86 meV, and so the Huang–Rhys factor is 18. That makes the band 0.86 eV wide at half its height in the cold, and 0.89 eV at 300 K. The two states' parabolas cross 3.3 eV up, which is the classical barrier to capture without light. Any error in HSE06's gap passes into these energies. This capture is at the level (+3/+2), 1.16 eV above the valence-band top and 6.07 eV below the conduction-band bottom. That isn't among the levels above, since the state at a charge of +2 misses being stable by 0.46 eV where it comes nearest. In that state, it has 6 O at 1.91 to 2.32 Å, where Si had 4 O at 1.62 Å, and lies 1.1 Å off the site, and one O atom has moved 1.1 Å off its site, and two O have formed a bond of 1.47 Å.", "Where Zr has a partly filled d or f shell, its levels are less sure, since its starting structures and spins come from semilocal functionals, and a hybrid too can misplace such a shell. That near the conduction-band bottom, and at so high a charge, (−2/−3) may not lie in the gap at all, given the error of the correction for the cell's size.", "In the study in r²SCAN, but for the move of the conduction-band bottom to HSE06's, the last electron at a charge of −2 and −3 is bound hardly more deeply, if at all, than one that traps itself in the perfect crystal, which gains 0.55 eV with its self-interaction avoided. So it may belong or pass to the host, and those charges may not be stable. HSE06 often makes so wide a gap too narrow, by a few tenths of an eV or, in the widest, by over 2 eV, so levels may lie further from one edge or both than is given, and one just inside the true gap may be missed.", "This defect has no settled list of stable charges in r²SCAN, HSE06 or DD-RSH-CAM, so the functionals aren't compared on those, or on whether it has donor or acceptor levels. Of the levels that can be compared, (−3/−4) differs most: r²SCAN and DD-RSH-CAM put it 100% and 94% of the way up their gaps, and differ by 6% of the gap. Levels that aren't settled in r²SCAN, HSE06 or DD-RSH-CAM are left out of this comparison, and the functionals may differ more on those. These results aren't independent: each hybrid starts from r²SCAN's structures and spins and tries no other charge, and r²SCAN takes HSE06's band edges."]}, "run_times": {"this_property": ["Our DFT code, r²SCAN single point (12 atoms, 4×4×4 k-mesh): 4 s on 4 vCPUs (AMD EPYC 9R45).", "Our DFT code, HSE06 single point with band energies (12 atoms, 45 k-points, bands at 6 k-points): 41 s on 16 vCPUs (AMD EPYC).", "Our DFT code, r²SCAN single point with band energies (12 atoms, 192 k-points, bands at 4 k-points): 10 s on 4 vCPUs (AMD EPYC).", "Our DFT code, r²SCAN DFPT Γ-point phonons, permittivity and Born charges with their ground state (12 atoms, 4×4×4 k-mesh, further k-points of its own for the field's response): 31 s on 4 vCPUs (AMD EPYC 9R45).", "pydefect, finite-size charge corrections, 58 runs: 2 to 5 s each on 4 vCPUs, summing to 2.4 min.", "Its runs, timed or not, include those on the perfect crystal, and the semilocal search for the defect's structures."]}}